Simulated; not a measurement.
{"formula": "NaBr", "space_group": "Fm-3m", "property": "relaxed structure and ground state", "method": {"name": "BLYP", "program": "dft", "in_general": "The crystal is relaxed with density functional theory in a plane-wave PAW code, using BLYP, a GGA functional, with spin. DFT starts from a learned potential's guess (PET-MAD or PET-OMat) where that lies near the starting structure, and from the starting structure too where the guess goes far. A few collinear magnetic orders are tried wherever a moment survives, and the relaxation keeps the starting symmetry unless such an order lowers it. All this is at 0 K, for perfectly ordered crystals, without zero-point energy, spin–orbit coupling, a Hubbard U or long-range dispersion forces."}, "values": {"volume_Å3_per_atom": 28.72, "density_g_per_cm3": 2.97, "formation_energy_eV_per_atom": -1.675, "band_gap_eV": 3.98, "least_direct_gap_eV": 3.98, "magnetic_order": "none"}, "structure": {"cell": {"a": 6.125}, "sites": [["Na", "4a", 0, 0, 0], ["Br", "4b", 0.5, 0.5, 0.5]], "relaxed_in": "BLYP", "starting_structure": "a measured one from the Crystallography Open Database", "before_relaxation": {"space_group": "Fm-3m", "cell": {"a": 5.974}, "sites": [["Na", "4a", 0, 0, 0], ["Br", "4b", 0.5, 0.5, 0.5]]}}, "measured": ["Measured at 305 K: a = 5.974 Å (Deshpande, Acta Crystallographica, 1961; COD 9007464). The relaxed volume is 7.8% larger."], "notes_on_the_results": {"notes": ["Relaxed NaBr: space group Fm-3m, 2 atoms in the primitive cell, 28.72 Å³ per atom, 2.97 g/cm³", "Neighbours: Na has 6 Br at 3.06 Å [NaBr₆ octahedron]. Br has 6 Na at 3.06 Å.", "Formation energy: −1.675 eV per atom, from bcc Na (space group Im-3m) and solid Br₂ (space group Cmce).", "Magnetism: no moments survive from a start with parallel spins.", "Band gap (BLYP): 3.98 eV, direct, at Γ."]}, "run_times": {"this_calculation": ["BLYP single point, 2 runs (2 atoms): 1 s (6×6×6 k-mesh, spin-polarised) and 1 s (9×9×9 k-mesh) on 4 vCPUs (Intel Xeon).", "BLYP relaxation (2 atoms, 6×6×6 k-mesh, 5 steps): 4 s on 4 vCPUs (Intel Xeon).", "BLYP single point with band energies, 2 runs (2 atoms, 6×6×6 k-mesh): 1 s (bands at 2 k-points) and 2 s (bands at 45 k-points) on 4 vCPUs (Intel Xeon).", "Together these used 36 vCPU-seconds."]}}